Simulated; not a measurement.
{"formula": "Cs2AcPuO6", "space_group": "Fm-3m", "property": "vacancy", "of": {"defect": "O vacancy", "charge": 0}, "method": {"name": "r²SCAN supercell, relaxed in a fixed cell", "program": "dft", "known_error": "In 25 pure metals the vacancy's energy was 0.3 eV from the measured one on average and up to 1.1 eV off, and O's in twelve oxides 0.8 eV and up to 1.9; no alloy or metallic compound was checked, and of magnetic compounds only two oxides, whose O vacancies were 0.3 and 0.9 eV too high."}, "notes": ["Only the neutral defect was calculated, though in a crystal with a gap a charged one may cost less.", "The values leave out spin–orbit coupling.", "The remaining notes are on the crystal's structure and ground state.", "A partly filled 5f shell has several states in r²SCAN, and a calculation can end in one that is up to 0.1 eV per atom above the lowest, with another gap and another ranking of the magnetic orders.", "r²SCAN puts the filled 5f levels of plutonium too high and the empty ones too low, so the real gap may be much wider than r²SCAN's, as it was by 1.5 to 2 eV in our tests of three dioxides.", "With spin–orbit coupling a gap in r²SCAN is usually too narrow, so it needn't be nearer the real one than the gap without.", "r²SCAN can choose the wrong magnetic order, or give one to a crystal that really has none."], "caution": "The crystal's structure or ground state is in some doubt; see the notes after the results.", "structure": {"cell": {"a": 9.061}, "sites": [["Cs", "8c", 0.25, 0.25, 0.25], ["Ac", "4a", 0, 0, 0], ["Pu", "4b", 0.5, 0.5, 0.5], ["O", "24e", 0.2773, 0, 0]], "relaxed_in": "r²SCAN", "starting_structure": "a calculated one from the Alexandria database"}, "values": {"formation_energy_with_its_atom_put_in_its_element_eV": null, "element_as": null, "change_of_net_moment_muB": null}, "ground_state": {"method": "r²SCAN", "program": "dft", "energy_above_hull_meV_per_atom": 0, "magnetic_order": "antiferromagnetic"}, "notes_on_the_results": {"notes": ["Its energy isn't settled. It changes the moments of atoms over 5.0 Å away by up to 0.8 μB, so the supercell has left the crystal's magnetic state. In a supercell of 60 atoms that repeats every 11.1 Å, the calculation gave 2.66 eV for the vacancy, against O₂ molecules. A lone vacancy's energy in this crystal may be very different, so nothing here counts as a value. A learned potential (PET-OMat) gave DFT its first guess.", "The remaining notes are on the crystal's structure and ground state.", "The ground state's moments on plutonium are the spins alone, without the orbital moments that spin–orbit coupling brings. The real moments on plutonium, and their order, may be quite different, or they may vanish."]}, "run_times": {"this_property": ["The learned potential PET-OMat, relaxations of a supercell with a vacancy (59 atoms, 1 defect position): 53 s on 16 vCPUs (AMD EPYC).", "r²SCAN relaxation in a fixed cell, 2 runs (5 k-points, spin-polarised): 16 min (60 atoms, 5 steps) and 22 min (59 atoms, 11 steps) on 16 vCPUs (Intel Xeon).", "r²SCAN single point, 2 runs (20 atoms, spin-polarised): 39 s (15 k-points) and 81 s (60 k-points) on 4 vCPUs (Intel Xeon).", "r²SCAN single point (59 atoms, 5 k-points, spin-polarised): 21 min on 16 vCPUs (Intel Xeon).", "r²SCAN single point (59 atoms, 20 k-points, spin-polarised): 17 min on 32 vCPUs (Intel Xeon).", "Together these used 25 vCPU-hours.", "Its runs, timed or not, include those on the perfect crystal, but not any shared ones behind its element's energy."]}}